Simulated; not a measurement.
{"reaction": "Ti(C5Me5)(OEt)3 → Ti(C5Me5)(OEt)2 + OEt", "what": "Loss of OEt from triethoxo(pentamethylcyclopentadienyl)titanium as a radical, in the gas", "ligands": {"C5Me5": "pentamethylcyclopentadienyl", "OEt": "ethoxo"}, "about": "Each species is calculated as one uncharged molecule in vacuum, in its lowest form found, whatever its form in a real solid, liquid or vapour. Molecules are chosen to fill series, and some have never been made.", "series": ["Loss of X from Ti(C5Me5)X3 as a radical, in the gas", "Loss of OEt from Ti(OEt)3Z as a radical, in the gas"], "method": {"program": "The DFT code, in Gaussian basis sets, with all electrons and scalar relativity (X2C).", "structures": "Shapes, conformers and spins were searched with the learned potential OrbMol-v2. The lowest few of each spin were then relaxed in PBE0-D3(BJ), which also gave the harmonic vibrations. That used x2c-TZVPPall on C and H, and the energies' basis on other atoms.", "energies": "Single points on those structures, each with a search for lower electronic states, in x2c-TZVPPall (quadruple zeta from K on) with added diffuse functions, and with no counterpoise correction. Open shells are unrestricted, and so is a singlet where that lowers it. Each species has the spin that is lowest in ωB97M-V, which is the main method. ωB97M(2) is a double hybrid. Its second-order term can fail badly for a partly filled d shell, above all in the first row.", "thermal_terms": "An ideal gas at 1 bar, of rigid rotors with PBE0-D3(BJ)'s unscaled harmonic vibrations. The entropy of modes under about 100 cm⁻¹ is damped by Grimme's formula. Only one conformer counts, so entropies and free energies of floppy molecules are rough. All the methods share these terms, and the spin–orbit shift.", "charges_and_bond_orders": "Intrinsic charges and spin populations come from the DFT code's own form of intrinsic atomic orbitals, and bond orders are Wiberg–Mayer indices in similar orbitals.", "spin_orbit_coupling": "Only degenerate radicals' first-order lowering is counted, from their PBE0 orbitals, or for a free atom from the DFT code's built-in PBE atom."}, "check_against_measurements": "This reaction counts as unchecked, as the check had too few cases like it. On 30 measured transition metals' bond enthalpies (nearly all to F, Cl or methyl, and none of them to Zr or Hf), ωB97M-V is off by a mean of 18 kJ/mol (4.8%), and passes the marks that were set beforehand.", "check_of_the_search": "Of 139 random reactions that were searched again, with 2.5 times the effort and other random starts, 0 of 263 species and 2 of 32 saddles came out over 4 kJ/mol lower. The largest fall in a barrier was 41 kJ/mol (13%). The reaction enthalpies moved by a mean of 0.1 kJ/mol (0.04%). That leaves out 1 whose repeat hadn't ended.", "products_less_reactants": {"enthalpy_at_298_K_kJ_per_mol": {"ωB97M-V": 346.5, "PBE0-D3(BJ)": 340.1, "r²SCAN-D4": 364.8, "ωB97M(2)": 374.6}, "agreement": "The 4 values agree on its sign. They span 34 kJ/mol, or 10% of ωB97M-V's.", "its_parts_kJ_per_mol": {"ωB97M-V electronic energy": 361.0, "spin–orbit shift": 0.0, "PBE0-D3(BJ) zero-point energy": -16.8, "heating to 298 K": 2.4}, "PBE0-D3(BJ)_entropy_at_298_K_J_per_mol_K": 207, "ωB97M-V_Gibbs_energy_at_1_bar_kJ_per_mol": {"298 K": 285, "500 K": 241, "700 K": 198}, "D3(BJ)_dispersion's_part_of_PBE0's_value_kJ_per_mol": 26.2}, "the_broken_bond_in_PBE0-D3(BJ)": {"ligand": "OEt", "distances_Å": {"Ti–O": 1.843}, "bond_order": 0.87, "relaxed_force_constant_N_per_m": 294, "ligand's_intrinsic_charge_e": -0.41, "ligand's_Bader_charge_e": -0.6, "electronic_energy_to_part_the_unrelaxed_fragments_kJ_per_mol": 420, "their_relaxation_afterwards_kJ_per_mol": {"the rest": -59, "the ligand": -7}}, "ceilings_on_the_rate": {"method": "A rough ceiling, as no path was searched: the equilibrium constant, times the rate at which the two products would rejoin if every collision of hard spheres 5 Å across did so, and at most kT/h. A barrier to rejoining, a change of spin or the need to line up makes the real rate lower, perhaps by powers of ten. It's the forward rate alone, in the high-pressure limit, so a small molecule at a reactor's pressure can be far slower, and a surface far faster. The rates aren't checked against measurements, and an error of 10 kJ/mol changes one 8-fold at 300 °C. The methods share their entropies, whose error can be tenfold too, and isn't in the spread.", "200 °C": {"log10_of_the_rate_per_s": {"ωB97M-V": -17.5, "PBE0-D3(BJ)": -16.8, "r²SCAN-D4": -19.5, "ωB97M(2)": -20.6}, "spread_across_methods_in_powers_of_ten": 3.8, "in_ωB97M-V": {"set_by": "the products' parting", "ΔH_kJ_per_mol": 346, "log10_of_the_prefactor_of_exp(−ΔH/RT)_per_s": 20.7}}, "300 °C": {"log10_of_the_rate_per_s": {"ωB97M-V": -10.8, "PBE0-D3(BJ)": -10.2, "r²SCAN-D4": -12.5, "ωB97M(2)": -13.4}, "spread_across_methods_in_powers_of_ten": 3.1, "in_ωB97M-V": {"set_by": "the products' parting", "ΔH_kJ_per_mol": 345, "log10_of_the_prefactor_of_exp(−ΔH/RT)_per_s": 20.6}}, "400 °C": {"log10_of_the_rate_per_s": {"ωB97M-V": -6.1, "PBE0-D3(BJ)": -5.6, "r²SCAN-D4": -7.5, "ωB97M(2)": -8.3}, "spread_across_methods_in_powers_of_ten": 2.7, "in_ωB97M-V": {"set_by": "the products' parting", "ΔH_kJ_per_mol": 344, "log10_of_the_prefactor_of_exp(−ΔH/RT)_per_s": 20.6}}}, "species": [{"species": "Ti(C5Me5)(OEt)3", "name": "triethoxo(pentamethylcyclopentadienyl)titanium", "formula": "C16H30O3Ti", "spin": "singlet", "starts_relaxed": {"by the learned potential": 48, "by DFT, until clearly higher": 2}, "in_PBE0-D3(BJ)": {"bonds_to_the_centre": [{"ligand": "C5Me5", "count": 1, "binds": "by 5 of its 5 possible donor atoms", "distances_Å": {"Ti–C": [2.353, 2.354, 2.376, 2.4, 2.406]}, "sum_of_those_bonds'_orders": 1.11, "ligand's_intrinsic_charge_e": -0.27}, {"ligand": "OEt", "count": 1, "distances_Å": {"Ti–O": 1.793}, "bond_order": 0.99, "relaxed_force_constant_N_per_m": 342, "ligand's_intrinsic_charge_e": -0.35}, {"ligand": "OEt", "count": 2, "distances_Å": {"Ti–O": 1.843}, "bond_order": 0.87, "relaxed_force_constant_N_per_m": 294, "ligand's_intrinsic_charge_e": -0.41}], "angles_degrees": {"C5Me5–Ti–O": [110, 113, 122], "O–Ti–O": [102, 103, 106]}, "centre's_charge_e": {"intrinsic": 1.43, "Bader": 2.17}, "dipole_moment_D": 1.48, "highest_filled_level_eV": -6.06, "orbital_gap_eV": 5.52, "zero_point_energy_kJ_per_mol": 1138.6, "entropy_at_298_K_J_per_mol_K": 738, "strongest_harmonic_infrared_bands_[cm⁻¹,km/mol]": [[610, 140], [1096, 139], [1147, 251], [1207, 448], [3041, 176]], "atoms_Å": "Ti 0.000 0.000 0.000; C -2.107 -0.146 -2.681; C -0.741 0.274 -2.266; C -0.419 1.545 -1.725; C -1.387 2.656 -1.507; C 0.975 1.571 -1.457; C 1.741 2.748 -0.959; C 1.506 0.308 -1.812; C 2.923 -0.139 -1.701; C 0.446 -0.492 -2.313; C 0.605 -1.890 -2.793; H -2.813 -0.028 -1.857; H -2.461 0.456 -3.523; H -2.128 -1.191 -2.988; H -2.368 2.271 -1.226; H -1.057 3.331 -0.716; H -1.512 3.254 -2.415; H 2.643 2.448 -0.426; H 1.143 3.359 -0.283; H 2.050 3.387 -1.791; H 2.985 -1.126 -1.237; H 3.391 -0.206 -2.687; H 3.519 0.551 -1.104; H 1.122 -2.494 -2.045; H -0.358 -2.361 -2.992; H 1.189 -1.920 -3.717; C 2.751 0.698 2.438; C 1.485 1.515 2.298; O 0.584 0.922 1.422; H 2.523 -0.303 2.808; H 3.250 0.593 1.473; H 3.442 1.177 3.135; H 0.998 1.625 3.275; H 1.727 2.527 1.949; C -0.502 -3.492 1.174; C 0.556 -2.433 1.402; O 0.757 -1.661 0.250; H -1.454 -3.025 0.916; H -0.642 -4.098 2.072; H -0.211 -4.149 0.353; H 1.510 -2.905 1.671; H 0.269 -1.802 2.257; C -2.988 1.209 1.919; C -2.416 -0.160 1.620; O -1.788 -0.182 0.369; H -3.499 1.213 2.885; H -2.189 1.952 1.947; H -3.704 1.500 1.148; H -3.216 -0.911 1.616; H -1.716 -0.445 2.418"}}, {"species": "Ti(C5Me5)(OEt)2", "name": "diethoxo(pentamethylcyclopentadienyl)titanium", "formula": "C14H25O2Ti", "spin": "doublet", "⟨S²⟩_in_ωB97M-V": 0.753, "starts_relaxed": {"by the learned potential": 40, "by DFT, until clearly higher": 2}, "in_PBE0-D3(BJ)": {"bonds_to_the_centre": [{"ligand": "C5Me5", "count": 1, "binds": "by 5 of its 5 possible donor atoms", "distances_Å": {"Ti–C": [2.333, 2.338, 2.339, 2.367, 2.368]}, "sum_of_those_bonds'_orders": 1.08, "ligand's_intrinsic_charge_e": -0.38}, {"ligand": "OEt", "count": 2, "distances_Å": {"Ti–O": 1.812}, "bond_order": 0.94, "relaxed_force_constant_N_per_m": 348, "ligand's_intrinsic_charge_e": -0.41}], "angles_degrees": {"C5Me5–Ti–O": [122, 124], "O–Ti–O": [114]}, "centre's_charge_e": {"intrinsic": 1.2, "Bader": 1.81}, "centre's_intrinsic_spin_population": 1.04, "dipole_moment_D": 1.24, "highest_filled_level_eV": -4.87, "orbital_gap_eV": 4.22, "zero_point_energy_kJ_per_mol": 952.6, "entropy_at_298_K_J_per_mol_K": 666, "strongest_harmonic_infrared_bands_[cm⁻¹,km/mol]": [[1206, 727], [1227, 241], [2988, 172], [3038, 201], [3124, 105]], "atoms_Å": "Ti 0.000 0.000 0.000; C -3.057 1.184 0.866; C -2.192 0.751 -0.270; C -2.147 -0.555 -0.829; C -2.914 -1.731 -0.329; C -1.263 -0.532 -1.931; C -0.922 -1.683 -2.816; C -0.759 0.791 -2.066; C 0.155 1.276 -3.140; C -1.355 1.587 -1.054; C -1.158 3.051 -0.862; H -4.033 1.528 0.510; H -2.608 2.005 1.426; H -3.237 0.367 1.566; H -3.965 -1.669 -0.629; H -2.518 -2.666 -0.724; H -2.891 -1.799 0.761; H 0.094 -1.604 -3.203; H -0.999 -2.634 -2.290; H -1.596 -1.729 -3.677; H 0.760 2.118 -2.804; H -0.408 1.609 -4.018; H 0.839 0.493 -3.472; H -1.890 3.624 -1.439; H -1.274 3.338 0.184; H -0.167 3.372 -1.183; C 1.687 -3.575 -0.450; C 0.539 -3.084 0.408; O 0.468 -1.701 0.416; H 1.559 -3.247 -1.484; H 1.740 -4.666 -0.438; H 2.633 -3.177 -0.081; H 0.667 -3.444 1.437; H -0.406 -3.511 0.042; C 2.800 2.778 0.122; C 1.730 2.408 1.128; O 1.061 1.253 0.757; H 3.329 3.681 0.434; H 2.358 2.960 -0.860; H 3.525 1.968 0.022; H 2.188 2.258 2.115; H 1.018 3.238 1.233"}}, {"species": "OEt", "name": "ethoxyl radical", "formula": "C2H5O", "smiles": "CC[O]", "spin": "doublet", "⟨S²⟩_in_ωB97M-V": 0.754}], "run_times": ["search over shapes, conformers and spins, with the learned potential OrbMol-v2, 3 runs (8 to 50 atoms): 22 to 968 s each on 4 vCPUs (AMD EPYC).", "PBE0-D3(BJ) relaxations and vibrations, in the DFT code (50 atoms): 1,008 s on 32 vCPUs (Intel Xeon).", "single points in four functionals, with PBE0's charges and bond orders, in the DFT code (50 atoms): 445 s on 32 vCPUs (Intel Xeon).", "PBE0-D3(BJ) relaxations and vibrations, in the DFT code (42 atoms): 2,160 s on 16 vCPUs (AMD EPYC).", "single points in four functionals, with PBE0's charges and bond orders, in the DFT code (42 atoms): 736 s on 16 vCPUs (AMD EPYC).", "PBE0-D3(BJ) relaxations and vibrations, in the DFT code (8 atoms): 45 s on 4 vCPUs (AMD EPYC).", "single points in four functionals, with PBE0's charges and bond orders, in the DFT code (8 atoms): 31 s on 4 vCPUs (AMD EPYC).", "PBE0-D3(BJ) single points of the two unrelaxed fragments, in the DFT code (42 atoms): 43 s on 16 vCPUs (AMD EPYC)."]}